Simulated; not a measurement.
{"formula": "Cs2Pt(CN)4Br2", "space_group": "C2/c", "property": "effective masses", "method": {"name": "r²SCAN without spin–orbit coupling or phonons, as the bare bands' conductivity masses, averaged over each edge's carriers at 300 K", "program": "The DFT code and BoltzTraP2 26.3.1"}, "notes": ["A carrier's mass is the harmonic mean over directions.", "The distance to the next band is the least at one k-point, among the states within 0.1 eV of the edge.", "A density-of-states mass gives the effective density of states at 300 K, and can lie under the conductivity mass where a band isn't parabolic.", "Spin–orbit coupling on its heavy atoms can change the masses markedly.", "Values are capped at 50 mₑ. A heavier mass is only rough, and the interpolation's noise can make it far too light.", "Coordinates of k are in the reciprocal axes of the conventional cell.", "The remaining notes are on the crystal's structure and ground state.", "In our tests on compounds of Rh, Ir, Pd, Pt or Au with oxygen or a halogen, the gap in r²SCAN was typically 30 to 50% narrower than HSE06's, which may itself be too wide.", "With spin–orbit coupling a gap in r²SCAN is usually too narrow, so it needn't be nearer the real one than the gap without."], "caution": "Some of these results are doubtful; see the notes after them.", "structure": {"cell": {"a": 18.76, "b": 7.182, "c": 12.767, "beta": 132.6}, "sites": [["Cs", "8f", 0.1859, 0.4918, 0.0389], ["Pt", "4a", 0, 0, 0], ["C", "8f", 0.0643, 0.1699, 0.6673], ["C", "8f", 0.1182, 0.0196, 0.5274], ["N", "8f", 0.1046, 0.2676, 0.7649], ["N", "8f", 0.1875, 0.0363, 0.5458], ["Br", "8f", 0.0707, 0.2779, 0.1615]], "relaxed_in": "r²SCAN", "starting_structure": "a calculated one from the Open Quantum Materials Database"}, "values": {"electron_mass_mₑ": 4.6, "electron_masses_by_direction_mₑ": {"along b": 3.0, "at 14° from the normal to the bc plane": 5.5, "at 14° from c": 7.1}, "electron_density_of_states_mass_mₑ": 3.5, "effective_density_of_conduction_states_at_300_K_per_cm3": 1.7e+20, "conduction_bottom_at": "Γ", "distance_to_the_next_conduction_band_eV": 0.0, "hole_mass_mₑ": 5.7, "hole_masses_by_direction_mₑ": {"along b": 2.8, "along c": 6.0, "normal to the bc plane": "over 50"}, "hole_density_of_states_mass_mₑ": 7.6, "effective_density_of_valence_states_at_300_K_per_cm3": 5.2e+20, "valence_top_at": "zone-boundary point k = (0.5, 0.5, 0)", "distance_to_the_next_valence_band_eV": 0.0}, "ground_state": {"method": "r²SCAN", "program": "dft", "energy_above_hull_meV_per_atom": 331, "magnetic_order": "none"}, "notes_on_the_results": {"notes": ["Holes, whose edge lies at the zone-boundary point k = (0.5, 0.5, 0): 2.78 mₑ along b, 5.95 along c and 460 normal to the bc plane, with a harmonic mean of 5.66. Their density-of-states mass, with all bands and valleys, is 7.56 mₑ. At the edge's own wavevector, the next band lies 0.07 eV lower. Among the states within 0.1 eV of the edge, that vertical distance falls to zero."], "on_the_method": {"known_error": "We have no test on bands as narrow as its electrons' and holes', whose masses depend strongly on the functional, and whose real carriers often hop as small polarons."}}, "run_times": {"this_property": ["r²SCAN single point with band energies, 5 runs (26 atoms, 24 k-points): from 16 s (bands at 32 k-points) to 68 s (bands at 320 k-points) on 16 vCPUs, summing to 2.9 min.", "BoltzTraP2, band interpolation and Boltzmann transport (26 atoms, 9 bands, 244 irreducible k-points): 3 s on 4 vCPUs (AMD EPYC).", "Together these used 47 vCPU-minutes."]}}